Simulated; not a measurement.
{"formula": "PtAg2Zn3", "space_group": "Cmmm", "property": "orbital make-up of the electronic states", "method": {"name": "r²SCAN, with Löwdin's projections of the states", "program": "our DFT code", "known_error": "In our tests on 61 crystals, our DFT code and VASP agreed within 0.05 eV on a centre and 1 point on a share nine times in ten, but another choice of orbitals often changes a share by 10 to 60% of itself, and typically moves a centre by 0.1 eV, or by 0.3 for an early metal's d and 0.7 for a metal's p."}, "notes": ["Our DFT code projects the states on free atoms' orbitals, made orthogonal by Löwdin's method, and our own script averages over energy, so counts and shares are approximate.", "A shell's centre is the mean energy of the middle 80% of its filled states, over all its element's atoms, and its marks are the means around their 10% and 90% points. Its count includes its share of the bonds, so a formally empty shell has one too.", "In our tests against measurement (in arXiv:1505.05245 and arXiv:2007.11150), r²SCAN put the d states of Zn and Cd 1.6 to 3.2 eV too high.", "Energies are from the Fermi level, and states are counted down to −12 eV, or −17 for Zn 3d. A shell may have gaps between its marks, so its centre is a mean and needn't be a level. Weight in a distant band can pull a mark far out, and the centre too.", "Densities of states are of both spins, and are converged to about 5%, except beside narrow peaks and in dips. Those at the Fermi level are averaged over about 0.1 eV, so beside a steep edge they take in its tail.", "These states are calculated without spin–orbit coupling, which would split Pt 5d."], "caution": "Some of these results are doubtful; see the notes after them.", "structure": {"cell": {"a": 4.393, "b": 13.332, "c": 6.198}, "sites": [["Pt", "4i", 0, 0.3444, 0], ["Ag", "2a", 0, 0, 0], ["Ag", "2d", 0, 0, 0.5], ["Ag", "4j", 0, 0.3354, 0.5], ["Zn", "4l", 0, 0.5, 0.2492], ["Zn", "8n", 0, 0.1753, 0.2316]], "relaxed_in": "r²SCAN", "starting_structure": "a calculated one from the Alexandria database"}, "values": {"filled_shells": {"Pt 5d": {"electrons_per_atom": 9.4, "centre_eV": -3.42, "lower_mark_eV": -6.1, "upper_mark_eV": -1.9}, "Ag 4d": {"electrons_per_atom": 9.9, "centre_eV": -5.37, "lower_mark_eV": -6.9, "upper_mark_eV": -4.1}, "Zn 3d": {"electrons_per_atom": 10.0, "centre_eV": -7.7, "lower_mark_eV": -8.1, "upper_mark_eV": -6.8}}, "states_at_the_fermi_level_per_eV_per_atom": 0.29, "mean_states_per_eV_per_atom_in_ranges_from_the_fermi_level": {"−1.5 to 0 eV": 0.32, "−0.3 to 0 eV": 0.29, "0 to 0.3 eV": 0.27, "0 to 1.5 eV": 0.23}, "shares_at_the_fermi_level_percent": {"Pt 5d": 15, "Ag 4d": 5, "Zn 3d": 1, "the rest": 79}, "states_at_the_fermi_level_per_eV_per_atom_of_its_element": {"Pt 5d": 0.25, "Ag 4d": 0.043, "Zn 3d": 0.006}}, "ground_state": {"method": "r²SCAN", "program": "our DFT code", "energy_above_hull_meV_per_atom": 63, "magnetic_order": "none"}, "notes_on_the_results": {"notes": ["Within 1.5 eV of the Fermi level the density of states, per eV and atom and averaged over about 0.1 eV, is highest (0.35) at −1.05 eV. Within 1.5 eV of the Fermi level it is lowest (0.20) at the upper end of that range.", "The rest of the states lies in shells that aren't named, such as most elements' outer s, or in no orbital, as between the atoms. At the Fermi level it is so large that the named shells are a poor description. Most metals' empty p shells aren't projected on, so their neighbours' counts and shares take in part of that weight.", "The remaining notes are on the crystal's structure and ground state.", "The crystal's relaxation moved far from the starting structure."]}, "run_times": {"this_property": ["Our DFT code, r²SCAN single point with density of states (12 atoms, 486 k-points, 2,816-point k-mesh for the density of states): 33 s on 16 vCPUs (AMD EPYC)."]}}